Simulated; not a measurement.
{"property": "binding energies and charge levels of a defect pair", "host": "Hf₀.₅Zr₀.₅O₂ in hafnia's polar orthorhombic form, with Hf and Zr in alternate (001) planes", "formula": "HfZrO4", "space_group": "Pc", "defect": "Al on a site of Hf next to Sr on a site of Hf", "symbol": "Al_Hf–Sr_Hf", "method": "The defects' values and the gaps are calculated by DFT, and not measured. The main ones are the hybrid HSE06's, with PBE0's and r²SCAN's beside them where those were obtained. The program is the DFT code, a plane-wave PAW code, at 420 eV, with one mean-value k-point in each supercell. In every functional the cell is held at r²SCAN's lattice, and the host's sites and the distances between them are r²SCAN's. At each charge r²SCAN relaxed many starts in the small cell (sites, bonds made or broken, spins and random moves), and the best of those in the main cell. HSE06 then relaxed the best few at the charges that might be stable, with further starts where a carrier might settle on one atom. PBE0, whose gap is wider, relaxed HSE06's lowest states again. Charged cells have Kumagai and Oba's correction (Phys. Rev. B 89, 195205), by our own code, with the static permittivity. Band edges are the perfect crystal's in the same functional, a hybrid's from a coarse mesh plus r²SCAN's change to a fine one, and they aren't shifted to the measured gap. As a check of the size, r²SCAN's lowest structures were relaxed again in the large cell. There is no spin–orbit coupling, dispersion term or vibrational energy. Each run's spin is collinear and fixed. Open shells with no net spin were tried only on dangling bonds in a covalent crystal, or where some moments had turned over by themselves. Holes on separate anions were mostly tried only with parallel spins, so their net spin is undecided.", "known_error": "Against 60 measured levels of pairs, most of them in Si and none a deep one in an oxide, this method's HSE06 missed by 0.09 eV on average and by at most 0.42, so close levels or spins may be in the wrong order, and 14 of the 60 came out metastable or at or beyond a band's edge. Against 18 measured binding energies HSE06 missed by 0.21 eV on average and by at most 0.74, nearly always binding too strongly. Other functionals' values weren't checked against measurements. Levels in wide-gap oxides and nitrides are probably less sure, since they move with the share of exact exchange. The large cell moved about 95% of r²SCAN's levels and bindings by 0.09 eV or less, though it tends to move a layered host's further. Searching 61 defects again, with three times the random moves, found a lower state in HSE06 for 5 of them, by 0.2 to 0.5 eV, and at 7 of 183 stable charges.", "definitions": "The two parts are nearest neighbours of their kinds of site, and an interstitial lies beside its partner or on an atom beside it. A binding energy is the separate parts' energy less the pair's, so it's positive where they attract. At a fixed charge the parts share it in the cheapest way that their counted states allow, which may leave a hole (h⁺) or an electron (e⁻) to the crystal. At a given Fermi level each has its own stable charge, and electrons come and go at that level. A neutral defect is the lowest of its neutral state and its charged ones with their carriers given to the crystal, at the band's edge or self-trapped. Each charge has the lowest sites, shape and spin that were found for it, so a level may join states on unlike sites. Levels are thermodynamic. Stable charges, structures and unlabelled values are HSE06's. A level at or just beyond an edge is of a localised state, and may lie inside the real gap, above all where HSE06's is too narrow. Another functional's values are for the same charges, from its own valence band, and may lie outside its own gap. They're left out where no such state was obtained in it, or its lowest isn't counted. A state isn't counted if a carrier has over 30% of its weight spread on the far half of the atoms, so shallow, hydrogen-like levels are missing, and such a donor or acceptor shows as charged across the gap. Nor is one in which the host breaks down at an extreme charge, by joining its anions with more holes than the parts bring or by further atoms leaving their sites, though most that have a milder charge's shape do count, as do most pairs with v_O at +2. Such states weren't searched in full. A state's energy is its cell's less the perfect cell's, with its electrons exchanged at the valence band's top and no reservoir for its atoms. Its nearest atoms are in Å from its middle. An atom's moment is the spin in its share of the cell, which can be a neighbour's dangling bond's. A small v is a vacancy.", "notes_with_values_in_HSE06_unless_they_name_another_method": ["At charges of +5 and above the search is much less sure in this polar host. In HSE06, like defects in polar HfO₂ and Hf₀.₅Zr₀.₅O₂ differed there by up to 2 eV.", "Some of these results are doubtful; see the notes after them."], "band_gap_eV": {"HSE06": 5.58, "PBE0": 6.35, "r2SCAN": 4.47}, "binding_energies": {"at_fixed_charge": [{"reaction": "Al_Hf(0) + Sr_Hf(0) → Al_Hf–Sr_Hf(0)", "binding_eV": {"HSE06": 1.22, "PBE0": 1.22, "r2SCAN": 1.23, "r2SCAN_in_the_large_cell": 1.23}}, {"reaction": "Al_Hf(-1) + Sr_Hf(0) → Al_Hf–Sr_Hf(-1)", "doubt": "Undecided, since in HSE06 it would move by -0.3 eV with the rearranged states that aren't counted.", "binding_eV": {"HSE06": 1.48, "PBE0": 1.49, "r2SCAN": 1.47, "r2SCAN_in_the_large_cell": 1.41}}, {"reaction": "Al_Hf(-1) + Sr_Hf(-2) → Al_Hf–Sr_Hf(-3)", "binding_eV": {"HSE06": 0.12, "PBE0": 0.12, "r2SCAN": 0.14, "r2SCAN_in_the_large_cell": 0.1}}], "by_fermi_level_in_HSE06": [{"fermi_level": "the host's own trapped hole's", "reaction": "Al_Hf(+1) + Sr_Hf(+2) + 3 e⁻ → Al_Hf–Sr_Hf(0)", "doubt": "Undecided, since in HSE06 it would move by -0.8 eV with the rearranged states that aren't counted.", "binding_eV": {"HSE06": 0.45}}, {"fermi_level": "mid-gap", "reaction": "Al_Hf(-1) + Sr_Hf(-2) → Al_Hf–Sr_Hf(-3)", "binding_eV": {"HSE06": 0.12}}, {"fermi_level": "the conduction band's bottom", "reaction": "Al_Hf(-1) + Sr_Hf(-2) → Al_Hf–Sr_Hf(-3)", "binding_eV": {"HSE06": 0.12}}], "between_neutral_defects_in_HSE06": {"binding_eV": {"HSE06": 1.22}, "with_their_carriers_in_the_crystal": []}}, "stable_charges_in_HSE06": [0, -1, -3], "charge_transition_levels": [{"transition": "(0/-1)", "above_valence_band_eV": {"HSE06": 0.78, "PBE0": 1.15, "r2SCAN": 0.15, "r2SCAN_in_the_large_cell": 0.18}, "below_conduction_band_in_HSE06_eV": 4.81}, {"transition": "(-1/-3)", "above_valence_band_eV": {"HSE06": 1.87, "PBE0": 2.25, "r2SCAN": 1.03, "r2SCAN_in_the_large_cell": 1.03}, "below_conduction_band_in_HSE06_eV": 3.72}], "levels_of_metastable_charges_between": [{"transition": "(-1/-2)", "above_valence_band_eV": {"HSE06": 2.19, "r2SCAN": 1.18}, "below_conduction_band_in_HSE06_eV": 3.39}, {"transition": "(-2/-3)", "above_valence_band_eV": {"HSE06": 1.54, "r2SCAN": 0.88}, "below_conduction_band_in_HSE06_eV": 4.04}], "parts_alone": {"Al_Hf": {"stable_charges_in_HSE06": [1, 0, -1], "charge_transition_levels": [{"transition": "(+1/0)", "above_valence_band_eV": {"HSE06": 0.5, "PBE0": 0.89, "r2SCAN": -0.1}, "below_conduction_band_in_HSE06_eV": 5.08}, {"transition": "(0/-1)", "above_valence_band_eV": {"HSE06": 1.04, "PBE0": 1.42, "r2SCAN": 0.38, "r2SCAN_in_the_large_cell": 0.37}, "below_conduction_band_in_HSE06_eV": 4.54}]}, "Sr_Hf": {"stable_charges_in_HSE06": [2, 1, 0, -2], "charge_transition_levels": [{"transition": "(+2/+1)", "above_valence_band_eV": {"HSE06": 0.59, "PBE0": 0.97, "r2SCAN": 0.0, "r2SCAN_in_the_large_cell": 0.0}, "below_conduction_band_in_HSE06_eV": 4.99}, {"transition": "(+1/0)", "above_valence_band_eV": {"HSE06": 0.7, "PBE0": 1.08, "r2SCAN": 0.04, "r2SCAN_in_the_large_cell": 0.05}, "below_conduction_band_in_HSE06_eV": 4.89}, {"transition": "(0/-2)", "above_valence_band_eV": {"HSE06": 1.19, "PBE0": 1.57, "r2SCAN": 0.36, "r2SCAN_in_the_large_cell": 0.37}, "below_conduction_band_in_HSE06_eV": 4.4}], "levels_of_metastable_charges_between": [{"transition": "(0/-1)", "above_valence_band_eV": {"HSE06": 1.37, "PBE0": 1.74, "r2SCAN": 0.36, "r2SCAN_in_the_large_cell": 0.36}, "below_conduction_band_in_HSE06_eV": 4.22}, {"transition": "(-1/-2)", "above_valence_band_eV": {"HSE06": 1.01, "PBE0": 1.39, "r2SCAN": 0.37, "r2SCAN_in_the_large_cell": 0.39}, "below_conduction_band_in_HSE06_eV": 4.57}]}}, "states": [{"method": "HSE06", "charge": 0, "stable_for_fermi_levels_eV": [0.0, 0.78], "net_spin_μB": 1, "structure": "One O lies between the sites, with 1 O at 1.46 Å, 1 Al at 1.84 Å and 1 Zr at 2.70 Å. One Al lies 0.64 Å from a 7-fold site of Hf, with 5 O at 1.82 to 1.92 Å. One Sr lies on a 7-fold site of Hf, with 7 O at 2.24 to 3.05 Å. A 3-fold site of O is empty, 1.19 Å from the O, 2.52 Å from the Al and 2.12 Å from the Sr. Of the host's other atoms, these have drawn together: O–Hf from 3.45 to 2.50 Å. Its largest moments, in μB, are 0.62 on O and 0.35 on O.", "energy_eV": {"HSE06": 27370.405}, "of_which_Kumagai_Oba_correction_eV": 0, "nearest_atoms": ["O 1.03 -0.06 -0.20", "Al 0.77 -1.83 0.23", "Sr -1.78 1.40 0.37", "O 2.47 -0.11 -0.38", "O -0.47 -2.21 1.51", "O 1.91 -2.61 -0.96", "O 2.05 -2.43 1.50", "O -0.68 -2.22 -0.97", "O -2.69 -0.45 -0.52", "Zr 0.63 1.57 -2.32", "O -3.28 2.60 1.67", "O -0.51 2.87 -1.03", "O -1.04 0.41 2.43", "O -0.48 2.98 1.69", "O -3.44 2.61 -1.03", "O -1.16 0.50 -2.82", "O 1.99 2.46 -0.94", "O 1.44 -0.18 -2.99", "O -0.01 -4.56 -0.40", "O 1.40 -0.31 3.04", "O 2.70 -0.22 4.73"], "next_state_found": {"method": "HSE06", "higher_by_eV": {"HSE06": 0.08}, "net_spin_μB": 1, "structure": "One O lies between the sites, with 1 O at 1.44 Å, 1 Al at 1.89 Å, 1 Zr at 2.26 Å and 1 Sr at 2.91 Å. One Sr lies 0.32 Å from a 7-fold site of Hf, with 8 O at 2.33 to 2.91 Å. One Al lies 0.59 Å from a 7-fold site of Hf, with 4 O at 1.78 to 1.89 Å. A 3-fold site of O is empty, 1.21 Å from the O, 1.74 Å from the Sr and 2.44 Å from the Al. Its largest moments, in μB, are 0.66 on O and 0.30 on O."}}, {"method": "HSE06", "charge": -1, "stable_for_fermi_levels_eV": [0.78, 1.87], "net_spin_μB": 0, "structure": "One O lies between the sites, with 1 O at 1.44 Å, 1 Al at 1.88 Å, 1 Zr at 2.26 Å and 1 Sr at 2.90 Å. One Sr lies 0.33 Å from a 7-fold site of Hf, with 8 O at 2.33 to 2.90 Å. One Al lies 0.58 Å from a 7-fold site of Hf, with 4 O at 1.78 to 1.88 Å. A 3-fold site of O is empty, 1.21 Å from the O, 1.74 Å from the Sr and 2.45 Å from the Al.", "energy_eV": {"HSE06": 27371.182}, "of_which_Kumagai_Oba_correction_eV": 0.35, "nearest_atoms": ["O -0.12 0.95 -0.50", "Sr 1.20 -1.51 0.30", "Al -1.59 0.63 0.63", "O -0.08 2.33 -0.93", "O -2.09 -0.77 -0.36", "O -2.58 1.85 1.50", "O -0.66 -0.13 1.98", "Zr 1.12 1.01 -2.40", "O -0.13 -2.87 1.65", "O 3.21 -0.62 -0.56", "O 1.99 -0.67 2.39", "O -0.31 -2.85 -1.06", "O -2.87 2.00 -1.02", "O 2.55 -3.21 -1.05", "O 2.67 -3.15 1.62", "O -3.29 -0.74 2.07", "O 0.07 2.42 1.67", "O -0.66 -0.07 -2.99", "O 2.42 1.93 -0.98", "Hf 1.45 3.30 0.37", "O 1.90 -0.74 -2.96"], "next_state_found": {"method": "HSE06", "higher_by_eV": {"HSE06": 0.27}, "net_spin_μB": 0, "structure": "One O lies between the sites, with 1 O at 1.43 Å, 1 Al at 1.90 Å, 1 Zr at 2.40 Å and 1 Sr at 2.50 Å. One Al lies 0.47 Å from a 7-fold site of Hf, with 5 O at 1.83 to 1.90 Å. One Sr lies on a 7-fold site of Hf, with 7 O at 2.34 to 2.50 Å. A 3-fold site of O is empty, 1.78 Å from the O, 2.47 Å from the Al and 1.83 Å from the Sr."}}, {"method": "HSE06", "charge": -2, "stable_for_fermi_levels_eV": null, "net_spin_μB": 1, "structure": "One Sr lies on a 7-fold site of Hf, with 8 O at 2.34 to 2.97 Å. One Al lies 0.44 Å from a 7-fold site of Hf, with 5 O at 1.82 to 2.37 Å. Those two atoms are 3.45 Å apart. Its largest moments, in μB, are 0.51 on O and 0.46 on O.", "energy_eV": {"HSE06": 27373.375}, "of_which_Kumagai_Oba_correction_eV": 0.868}, {"method": "HSE06", "charge": -3, "stable_for_fermi_levels_eV": [1.87, 5.58], "net_spin_μB": 0, "structure": "One Sr lies on a 7-fold site of Hf, with 8 O at 2.33 to 3.04 Å. One Al lies 0.40 Å from a 7-fold site of Hf, with 5 O at 1.82 to 2.18 Å. Those two atoms are 3.42 Å apart.", "energy_eV": {"HSE06": 27374.916}, "of_which_Kumagai_Oba_correction_eV": 1.506, "nearest_atoms": ["Sr 1.26 -1.15 -0.15", "Al -1.26 1.15 0.15", "O -0.68 0.32 1.67", "O 0.18 0.80 -0.92", "O -2.14 -0.24 -0.74", "O -2.56 2.26 1.00", "O -0.04 2.72 1.05", "O -0.14 -2.42 1.22", "O 3.27 -0.20 -0.99", "O 1.98 -0.25 1.97", "O -0.34 -2.43 -1.50", "O 2.56 -2.79 -1.52", "O 2.70 -2.73 1.18", "O -2.89 2.51 -1.52"], "next_state_found": {"method": "HSE06", "higher_by_eV": {"HSE06": 0.15}, "net_spin_μB": 0, "structure": "One Al lies on a 7-fold site of Hf, with 6 O at 1.90 to 2.11 Å. One Sr lies on a 7-fold site of Hf, with 8 O at 2.26 to 3.02 Å. Those two atoms are 3.46 Å apart."}}, {"method": "HSE06", "charge": -4, "stable_for_fermi_levels_eV": null, "net_spin_μB": 1, "structure": "One Al lies 0.33 Å from a 7-fold site of Hf, with 6 O at 1.86 to 2.32 Å. One Sr lies on a 7-fold site of Hf, with 7 O at 2.31 to 2.59 Å. Those two atoms are 3.58 Å apart. Its largest moments, in μB, are 0.41 on Zr and 0.21 on Zr.", "energy_eV": {"HSE06": 27381.297}, "of_which_Kumagai_Oba_correction_eV": 2.276}, {"method": "HSE06", "charge": -5, "stable_for_fermi_levels_eV": null, "net_spin_μB": 0, "structure": "One Al lies 0.35 Å from a 7-fold site of Hf, with 6 O at 1.86 to 2.32 Å. One Sr lies on a 7-fold site of Hf, with 7 O at 2.32 to 2.64 Å. Those two atoms are 3.61 Å apart.", "energy_eV": {"HSE06": 27387.378}, "of_which_Kumagai_Oba_correction_eV": 3.191}], "search": {"charges_tried": [-5, -4, -3, -2, -1, 0, 1], "r2SCAN_relaxations_in_the_small_cell": 380, "r2SCAN_relaxations_in_the_main_cell": 51, "HSE06_relaxations": 41}, "host_crystal": {"lattice": "relaxed in r²SCAN", "primitive_cell_Å": ["0.0000 5.0513 0.0000", "-0.0078 0.0000 5.0786", "5.2656 0.0000 -0.0080"], "atoms_Å": ["Hf 0.1747 1.1744 0.0010", "Zr 5.1052 3.8692 2.5347", "Zr 2.4724 1.1821 2.5387", "Hf 2.8075 3.8769 -0.0031", "O 0.6838 2.1651 1.8207", "O 4.5383 2.8609 4.3656", "O 1.9054 2.1904 4.3696", "O 3.3166 2.8862 1.8166", "O 1.2180 4.8622 3.8199", "O 4.0558 0.1906 1.2611", "O 1.4230 4.8608 1.2651", "O 3.8508 0.1891 3.8159"], "static_permittivity_in_r2SCAN_xx_yy_zz": [20.5, 25.8, 24.5], "supercells": {"small": {"atoms": 96, "nearest_image_Å": 10.5}, "main": {"atoms": 144, "nearest_image_Å": 12.5, "matrix": [[-2, 1, -1], [1, -2, -1], [-1, -2, 1]], "k_point": [0.188, 0.187, -0.25]}, "large": {"atoms": 312, "nearest_image_Å": 16}}}, "notes_on_the_results": {"notes_with_values_in_HSE06_unless_they_name_another_method": ["Al_Hf–Sr_Hf(0) has more of the host's atoms off their sites than at -3, so its further carriers may be held by the rearranged host as much as by the defect.", "Al_Hf–Sr_Hf(-1) has more of the host's atoms off their sites than at -3, so its further carriers may be held by the rearranged host as much as by the defect.", "Al_Hf–Sr_Hf(+1) has a state in which atoms of the host have joined or left their sites to take the further holes, which isn't counted. It would lie under the less positive charges for a Fermi level below 1.24 eV.", "As the cell gives it, Al_Hf would also take the charge -5 within 0.5 eV of the conduction band. That isn't counted, as those electrons may be the host's own, and so may those of any level as near to that band.", "Al_Hf(+1) has a state in which atoms of the host have joined or left their sites to take the further holes, which isn't counted. It would lie under the less positive charges for a Fermi level below 1.34 eV. The state that is given lies 1.14 eV above it.", "Al_Hf(+2) has a state in which atoms of the host have joined or left their sites to take the further holes, which isn't counted. It would lie under the less positive charges for a Fermi level below 1.16 eV.", "Sr_Hf(+2) has more bonds between the host's anions than at -2, so its further holes may be held by the rearranged host as much as by the defect.", "Sr_Hf(+1) has more bonds between the host's anions than at -2, so its further holes may be held by the rearranged host as much as by the defect.", "Sr_Hf(+2) has a state in which atoms of the host have joined or left their sites to take the further holes, which isn't counted. It would lie under the less positive charges for a Fermi level below 0.96 eV. The state that is given lies 0.63 eV above it.", "In HSE06 the host traps a hole by itself, 0.34 eV from the band's edge, so a further one that a defect holds no more than 0.05 eV deeper isn't counted."]}, "run_times": ["search of many r²SCAN relaxations, four at a time, in the small cell, 10 runs (96 atoms): 1,540 to 2,927 s each on 16 vCPUs (AMD EPYC).", "r²SCAN relaxation, in the main cell, 52 runs: 66 to 471 s each on 8 vCPUs (AMD EPYC, Intel Xeon).", "HSE06 band edges, in the primitive cell (12 atoms): 27 s on 32 vCPUs (AMD EPYC).", "r²SCAN band edges, in the primitive cell, 2 runs (12 atoms): 9 to 48 s each on 32 vCPUs (AMD EPYC).", "HSE06 relaxation, in the main cell, 42 runs: 7 to 42 s each on one H100.", "r²SCAN relaxation, in the large cell: 78 s on 32 vCPUs (AMD EPYC).", "r²SCAN relaxation, in the large cell, 3 runs: 7 to 14 s each on one H100.", "PBE0 relaxation, in the main cell, 4 runs: 6 to 10 s each on one H100.", "PBE0 band edges, in the primitive cell (12 atoms): 24 s on 32 vCPUs (AMD EPYC)."]}